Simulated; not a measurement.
{"formula": "Cs2CaTa6Cl18", "space_group": "R-3", "property": "band gap", "method": {"name": "HSE06, without phonons or spin–orbit coupling, but for the values that name the coupling", "program": "dft", "known_error": "We have no test on such crystals, and in our tests on other compounds of early transition metals HSE06 was usually wider than the measured gap, mostly an edge of absorption, by 0.4 to 1.0 eV."}, "notes": ["HSE06's band edges were sought on its k-mesh, at points where the ground state's bands lie at or near their edges, and where its own levels pointed to a narrower gap. So a place that symmetry doesn't fix is usually taken from those bands, and is only rough.", "The change that spin–orbit coupling makes to the gap is from HSE06 made self-consistent with it.", "Coordinates of k are in the reciprocal axes of the conventional cell."], "values": {"band_gap_eV": 1.98, "gap_type": "indirect, but nearly direct", "valence_top_at": "zone-boundary point k = (0, 0, 1.5)", "conduction_bottom_at": "near k = (0.29, −0.1, 0.67)", "least_direct_gap_eV": 1.99, "least_direct_gap_at": "zone-boundary point k = (0, 0, 1.5)", "band_gap_with_spin_orbit_eV": 1.85, "gap_type_with_spin_orbit": "direct, or nearly so", "least_direct_gap_with_spin_orbit_eV": 1.85}, "structure": {"cell": {"a": 9.504, "c": 26.023}, "sites": [["Cs", "6c", 0, 0, 0.2754], ["Ca", "3a", 0, 0, 0], ["Ta", "18f", 0.041, 0.1922, 0.5451], ["Cl", "18f", 0.0144, 0.2453, 0.938], ["Cl", "18f", 0.0486, 0.2299, 0.392], ["Cl", "18f", 0.0544, 0.2578, 0.1662]], "relaxed_in": "r²SCAN", "starting_structure": "a calculated one from the Materials Cloud three-dimensional crystals database, as copied in the data set Massive Atomic Diversity"}, "ground_state": {"method": "r²SCAN", "program": "dft", "energy_above_hull_meV_per_atom": 0, "band_gap_eV": 1.55, "band_gap_with_spin_orbit_eV": 1.42, "magnetic_order": "none"}, "notes_on_the_results": {"notes": ["At their nearest, the two edges' k-points lie 0.28 Å⁻¹ apart."]}, "run_times": {"this_property": ["HSE06 single point with band energies, 2 runs (27 atoms): 43 s (9 k-points, bands at 2 k-points) and 61 s (16 k-points, bands at 3 k-points) on 16 vCPUs (AMD EPYC).", "HSE06+SOC single point with band energies (27 atoms, 9 k-points, bands at 2 k-points): 3.9 min on 32 vCPUs (Intel Xeon).", "Together these used 2.5 vCPU-hours."]}}